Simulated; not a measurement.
{"formula": "Pt5ZnAs", "space_group": "P4/mmm", "property": "surface energy and work function", "of": {"face": "(1 0 0)", "termination": "half a plane of Pt2Zn, with Pt3As at 1.96 Å beneath it as cut"}, "method": {"name": "r²SCAN on a slab", "program": "dft", "known_error": "In our r²SCAN tests, work functions were 0.2 eV too low on average and up to 0.7 (37 faces of 16 crystals), and five elements' mean surface energies within 21% of measurement; compounds' are untested."}, "notes": ["The surface stress is rough: in our test on one face of a metal, it went from 0.8 to 1.9 N/m with the mesh and the thickness.", "The cut leaves half of one plane on each side, and a face that ends in a whole plane can have very different values.", "The cut breaks 25.0 Pt–Pt (2.77 to 3.19 Å), 14.3 Pt–Zn (2.77 to 2.78 Å) and 7.2 Pt–As (2.53 Å) bonds per nm², for the two new faces together.", "The slab is bare and stoichiometric. A learned potential (PET-OMat) chose its cut and starting positions, from which r²SCAN relaxed it. A reconstruction may have been missed, and no other thickness was tried.", "The values leave out spin–orbit coupling."], "values": {"surface_energy_J_per_m2": 1.71, "work_function_eV": 5.0, "tensile_surface_stress_averaged_over_directions_N_per_m": 1.7, "outer_atoms_move_out_from_slab_middle_A": {"Pt": -0.15, "Zn": 0.05}}, "structure": {"cell": {"a": 3.922, "c": 7.13}, "sites": [["Pt", "1a", 0, 0, 0], ["Pt", "4i", 0, 0.5, 0.2761], ["Zn", "1c", 0.5, 0.5, 0], ["As", "1b", 0, 0, 0.5]], "relaxed_in": "r²SCAN", "starting_structure": "a calculated one from the Materials Project", "slab": {"atoms": 56, "thickness_A": 15.7, "surface_cell": {"a": 3.92, "b": 14.26, "gamma": 90.0}}}, "ground_state": {"method": "r²SCAN", "program": "dft", "energy_above_hull_meV_per_atom": 0, "magnetic_order": "none"}, "notes_on_the_results": {"notes": ["Another cut of this face gives 1.74 J/m², as the mean of its two sides."]}, "run_times": {"this_property": ["The learned potential PET-OMat, first guess at the structure, which DFT may not use (7 atoms): 9 s on 4 vCPUs (AMD EPYC).", "The learned potential PET-OMat, screening and relaxations of candidate slabs, 3 runs (at most 112 atoms): from 46 s (1 face) to 2.8 min (13 faces) on 16 vCPUs, summing to 4.7 min.", "r²SCAN relaxation in a fixed cell, 5 runs (cell with vacuum): from 26 s (28 atoms, 49 k-points, 5 steps) to 3.0 min (56 atoms, 30 k-points, 7 steps) on 16 vCPUs, summing to 10 min.", "r²SCAN single point, 8 runs: from 18 s (14 atoms, 10×10×10 k-mesh) to 2.0 min (56 atoms, 56 k-points, cell with vacuum) on 16 vCPUs (AMD EPYC), summing to 8.0 min.", "r²SCAN single point, 2 runs (7 atoms): 28 s (1,904 k-points) and 39 s (1,862 k-points) on 4 vCPUs (AMD EPYC).", "Together these used 6.2 vCPU-hours.", "These runs were for 5 cuts of its faces together."]}}